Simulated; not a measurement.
{"material": "amorphous SiO₂/largely crystalline HfO₂ with an oxide layer of Nd, at 3.6×10¹⁴ cations/cm²", "family": "thinner and thicker dipole layers between amorphous silica and largely crystalline hafnia", "design": {"dopant": "Nd", "codopant": null, "share": 50, "cations": 4}, "added_cations_1e14_per_cm2": {"Nd": 3.63}, "method": "Learned potentials made this structure. NEP89 quenched the two films, and PET-MAD relaxed them, and then, with every mass set to 25 u, melted the middle of the stack at 5000 K, held it at 3200 K for 4.5 ps, cooled it to 1400 K in 9 ps and then to 100 K, and relaxed it. r²SCAN in our DFT code at 500 eV (PAW, Γ point, dipole correction) then relaxed it for up to 12 steps, towards 0.12 eV/Å. Atoms tagged 0 stayed where the potentials put them, and those tagged 2 moved as one body. The undoped stacks' and crystalline oxides' values were calculated beforehand in our DFT code, with the same PAW files. A threshold shift is the vacuum step of a blank, which is the same stack with a layer of HfO₂, less this stack's. The learned potential is poor for open 4f shells, so it melted La in place of Nd, and only the DFT relaxation tells the two apart. There Nd is trivalent, with its 4f electrons held in the core, so their levels are left out of the gap. The blank's layer has as many cations as this one. What HSE06 adds to the blank is taken from a blank with eight. No cell was tested for whether bonds still join the silica to the hafnia.", "check_against_measurements": "At this dose the method failed its check. With La, Al and Y, mean shifts from the blank were 0.165 V off, where predicting no shift gives 0.166, though the three came out in the measured order. From the stack with no layer, which wasn't the check's zero, they were 0.05 V off. The measured values were interpolated or scaled from other doses, and the other elements and quantities are unchecked at this one. No measured shift was compared for Nd.", "limits": "There is no silicon channel, gate metal or fixed charge, and the layer was put at the interface by hand. The potentials have no explicit long-range electrostatics. PET-MAD's energies favour large dipoles more than r²SCAN's do, so it probably exaggerates differences between layers. The slab's free faces can set its gap. The melt's height is fixed by an assumed volume for each oxide, which the added thickness mostly repeats.", "note": "This is one small glass. Its step scatters from glass to glass by 0.6 to 1.2 V, depending on the layer, so only the mean of many is a prediction. A state's shares are as our DFT code divides it among the atoms, and another division would give other shares.", "caution": "Some of these results are doubtful; see the notes after them.", "zero_of_the_shifts": "The blank only adds HfO₂ to HfO₂, which should shift nothing, yet its vacuum step lies 0.21 ± 0.05 V from that of the stack with no layer, for an unknown cause. So the zero of these shifts is unsure by about that much, and those from the blank were mostly more negative than the measured ones.", "threshold_shift_of_all_cells_V": {"mean": -0.3, "standard_error": 0.073, "cells": 127, "mean_from_the_stack_with_no_layer": -0.086}, "r2SCAN": {"vacuum_step_hafnia_less_silica_eV": -0.314, "slab_gap_eV": 4.101, "highest_filled_state_shares": {"O": 0.95, "Si": 0.0, "Hf": 0.03, "Nd": 0.02}, "lowest_empty_state_shares": {"O": 0.58, "Si": 0.11, "Hf": 0.12, "Nd": 0.19}, "threshold_shift_V": -0.875, "largest_force_left_eV_per_angstrom": 0.049, "dopants": {"Nd": {"effective_coordination_number": 4.63, "oxygen_bond_angstrom": 2.371, "share_of_its_oxygens_on_Si": 0.47, "share_of_its_oxygens_on_Hf": 0.59}}, "Si_O_Si_bridges": 41, "oxygens_on_one_Si": 14, "O_O_bonds": 0}, "structure_from_the_learned_potentials": {"cell_angstrom": [10.5, 10.5, 28.0], "elements": "O O Si O O O O O O O Si O O O Si Si O O Si Si O O Si Si O O Si O Si Si O Si Si Si Si Si O Si Si O Si O Si O O O O O Si O O O O O O Si O O O O O O O Si O O Si O O O O O O Hf Hf Hf O O O Hf O O O O O Hf O O O Hf Hf Hf O O O Hf O O O O O Hf O O O O O O O Hf O O O O Hf O Hf O O Hf Hf O O O Hf O O O O O Hf O Hf Hf Hf Hf O Hf O O O Hf O Hf Nd Nd O O O O O Nd O Nd", "tags": "1010001011010010111101101000001110001111111110101111000010000010000101112211222121112211111212222121121221212212111112122111222222211112111222211111111111", "positions_angstrom": [[8.518, 8.862, 10.061], [10.096, 2.97, 6.099], [1.141, 10.105, 11.277], [10.276, 7.886, 8.222], [8.275, 9.634, 7.579], [0.673, 5.413, 7.341], [8.592, 5.532, 10.291], [6.567, 9.819, 5.434], [0.713, 6.215, 9.823], [1.363, 1.109, 11.755], [7.968, 6.648, 6.448], [7.596, 3.19, 10.438], [10.433, 0.871, 7.644], [6.603, 4.826, 8.44], [6.126, 9.141, 13.141], [10.237, 1.318, 6.089], [1.418, 1.582, 16.816], [8.762, 4.115, 15.298], [7.885, 1.614, 10.342], [5.261, 3.942, 12.132], [8.426, 7.992, 5.592], [4.056, 0.382, 10.303], [0.713, 1.345, 15.322], [3.906, 7.888, 7.998], [9.007, 2.759, 12.924], [9.047, 0.356, 5.465], [1.273, 0.52, 8.475], [5.052, 3.951, 6.619], [8.095, 9.594, 5.966], [8.754, 8.41, 8.531], [6.229, 3.85, 13.442], [3.953, 9.328, 10.832], [5.044, 1.617, 9.904], [2.573, 0.771, 5.935], [4.541, 2.48, 7.07], [5.128, 10.182, 6.099], [2.514, 9.244, 11.647], [10.178, 5.358, 10.801], [8.633, 9.535, 11.54], [7.712, 8.801, 12.638], [7.192, 4.707, 9.995], [5.17, 8.994, 11.802], [3.358, 3.835, 18.067], [5.127, 2.45, 11.311], [3.734, 4.015, 12.638], [2.347, 10.496, 7.37], [0.973, 2.775, 14.47], [4.578, 6.407, 7.849], [10.48, 2.726, 9.572], [0.222, 3.79, 10.762], [5.945, 5.001, 11.04], [9.432, 1.515, 9.881], [7.896, 7.128, 8.017], [5.435, 1.147, 6.781], [3.135, 2.264, 6.273], [9.962, 4.317, 7.061], [7.973, 0.549, 11.589], [4.354, 2.448, 8.676], [2.32, 7.533, 7.76], [6.473, 6.124, 6.091], [8.878, 5.3, 6.338], [1.109, 0.936, 5.254], [4.024, 8.394, 9.524], [0.96, 6.769, 8.235], [9.624, 3.639, 8.508], [4.681, 8.892, 6.985], [5.628, 5.337, 7.242], [1.408, 2.04, 9.14], [3.78, 10.468, 5.175], [10.249, 9.479, 11.931], [6.955, 1.687, 16.722], [1.078, 9.95, 9.647], [5.796, 5.687, 20.814], [7.051, 2.185, 22.395], [3.385, 7.427, 17.11], [8.792, 4.158, 17.398], [8.52, 5.689, 21.001], [5.797, 2.185, 20.813], [5.759, 0.436, 22.77], [6.023, 5.857, 18.593], [5.758, 7.442, 22.77], [9.855, 0.337, 19.106], [9.664, 0.776, 15.376], [2.796, 5.25, 17.475], [0.504, 3.937, 22.762], [9.636, 7.437, 21.288], [1.926, 0.434, 19.061], [1.974, 3.542, 18.883], [7.1, 3.846, 18.589], [3.203, 0.397, 17.55], [8.546, 0.37, 17.376], [7.053, 9.184, 22.395], [5.962, 0.144, 13.705], [3.272, 2.188, 21.01], [5.8, 9.182, 20.812], [9.634, 3.937, 21.287], [0.505, 0.436, 22.763], [9.974, 9.178, 17.156], [8.521, 9.186, 21.002], [4.601, 4.107, 19.104], [7.409, 9.172, 17.118], [4.384, 7.44, 21.3], [9.959, 7.459, 19.151], [8.201, 7.435, 22.818], [2.946, 3.937, 22.822], [4.516, 9.281, 17.205], [5.758, 3.939, 22.771], [3.999, 2.482, 17.342], [8.199, 3.937, 22.814], [1.796, 9.186, 22.395], [9.988, 3.981, 19.169], [0.504, 7.437, 22.763], [8.893, 7.35, 15.401], [6.552, 1.103, 9.519], [8.701, 7.517, 17.425], [2.259, 7.246, 15.514], [0.537, 2.051, 18.715], [0.547, 5.681, 20.806], [2.036, 9.318, 17.065], [1.798, 5.685, 22.394], [7.053, 5.687, 22.395], [7.193, 7.478, 18.941], [4.624, 0.509, 19.079], [10.186, 5.682, 17.257], [9.634, 0.438, 21.289], [3.269, 9.19, 21.01], [2.945, 0.438, 22.825], [3.27, 5.689, 21.008], [0.544, 2.185, 20.808], [8.2, 0.436, 22.817], [4.385, 0.438, 21.301], [7.161, 0.476, 18.938], [10.029, 4.039, 13.757], [0.801, 9.114, 18.713], [5.978, 9.166, 18.651], [4.386, 3.939, 21.298], [7.552, 5.789, 17.135], [6.024, 2.115, 18.524], [9.465, 2.256, 17.459], [0.546, 9.182, 20.808], [8.517, 2.186, 21.001], [1.798, 2.186, 22.394], [2.944, 7.437, 22.823], [0.987, 5.589, 18.73], [0.586, 8.53, 15.022], [6.83, 6.184, 14.892], [5.13, 6.329, 16.809], [4.653, 7.43, 19.143], [5.793, 7.942, 14.138], [1.707, 0.293, 14.579], [1.962, 7.373, 18.669], [7.392, 1.876, 14.248], [10.212, 5.6, 12.418], [2.94, 1.89, 13.03]]}, "structure_after_r2SCAN": {"cell_angstrom": [10.5, 10.5, 28.0], "elements": "O O Si O O O O O O O Si O O O Si Si O O Si Si O O Si Si O O Si O Si Si O Si Si Si Si Si O Si Si O Si O Si O O O O O Si O O O O O O Si O O O O O O O Si O O Si O O O O O O Hf Hf Hf O O O Hf O O O O O Hf O O O Hf Hf Hf O O O Hf O O O O O Hf O O O O O O O Hf O O O O Hf O Hf O O Hf Hf O O O Hf O O O O O Hf O Hf Hf Hf Hf O Hf O O O Hf O Hf Nd Nd O O O O O Nd O Nd", "tags": "1010001011010010111101101000001110001111111110101111000010000010000101112211222121112211111212222121121221212212111112122111222222211112111222211111111111", "positions_angstrom": [[8.531, 8.856, 10.061], [10.096, 2.97, 6.099], [1.133, 10.154, 11.236], [10.276, 7.886, 8.222], [8.275, 9.634, 7.579], [0.673, 5.413, 7.341], [8.624, 5.568, 10.206], [6.567, 9.819, 5.434], [0.773, 6.24, 9.801], [1.363, 1.178, 11.58], [7.968, 6.648, 6.448], [7.618, 3.219, 10.373], [10.433, 0.871, 7.644], [6.603, 4.826, 8.44], [6.106, 9.188, 13.131], [10.237, 1.318, 6.089], [1.879, 1.571, 16.346], [9.036, 4.068, 14.893], [7.927, 1.644, 10.329], [5.319, 4.022, 12.088], [8.426, 7.992, 5.592], [4.105, 0.434, 10.386], [1.073, 1.322, 14.918], [3.906, 7.888, 7.998], [9.123, 2.674, 12.596], [9.047, 0.356, 5.465], [1.273, 0.52, 8.475], [5.052, 3.951, 6.619], [8.095, 9.594, 5.966], [8.754, 8.41, 8.531], [6.356, 3.926, 13.336], [3.958, 9.34, 10.835], [5.108, 1.637, 9.884], [2.573, 0.771, 5.935], [4.541, 2.48, 7.07], [5.128, 10.182, 6.099], [2.501, 9.28, 11.613], [10.199, 5.412, 10.722], [8.64, 9.542, 11.534], [7.693, 8.812, 12.61], [7.222, 4.737, 9.962], [5.159, 8.949, 11.788], [3.864, 3.862, 17.547], [5.226, 2.505, 11.261], [3.792, 4.049, 12.542], [2.347, 10.496, 7.37], [1.264, 2.736, 14.067], [4.578, 6.407, 7.849], [10.512, 2.734, 9.563], [0.266, 3.839, 10.725], [5.996, 5.082, 11.001], [9.468, 1.526, 9.871], [7.896, 7.128, 8.017], [5.435, 1.147, 6.781], [3.135, 2.264, 6.273], [9.962, 4.317, 7.061], [7.97, 0.549, 11.552], [4.354, 2.448, 8.676], [2.32, 7.533, 7.76], [6.473, 6.124, 6.091], [8.878, 5.3, 6.338], [1.109, 0.936, 5.254], [4.021, 8.451, 9.5], [0.96, 6.769, 8.235], [9.624, 3.639, 8.508], [4.681, 8.892, 6.985], [5.628, 5.337, 7.242], [1.43, 2.062, 9.078], [3.78, 10.468, 5.175], [10.261, 9.515, 11.921], [7.416, 1.71, 16.278], [1.061, 9.932, 9.616], [6.336, 5.713, 20.317], [7.591, 2.211, 21.898], [3.899, 7.448, 16.52], [9.263, 4.183, 16.961], [9.059, 5.715, 20.504], [6.336, 2.211, 20.316], [6.299, 0.462, 22.273], [6.523, 5.888, 18.126], [6.297, 7.468, 22.273], [10.384, 0.359, 18.609], [10.052, 0.731, 14.97], [3.298, 5.272, 16.956], [1.044, 3.963, 22.265], [10.175, 7.463, 20.791], [2.455, 0.446, 18.571], [2.49, 3.563, 18.376], [7.607, 3.872, 18.145], [3.716, 0.415, 17.058], [9.057, 0.387, 16.923], [7.593, 9.21, 21.898], [5.925, 0.236, 13.567], [3.811, 2.214, 20.512], [6.339, 9.208, 20.315], [10.173, 3.963, 20.79], [1.045, 0.462, 22.266], [10.495, 9.183, 16.689], [9.061, 9.212, 20.504], [5.104, 4.123, 18.595], [7.914, 9.208, 16.661], [4.923, 7.466, 20.803], [10.508, 7.465, 18.661], [8.74, 7.461, 22.321], [3.485, 3.963, 22.325], [5.024, 9.31, 16.741], [6.297, 3.965, 22.273], [4.49, 2.5, 16.826], [8.738, 3.963, 22.317], [2.336, 9.212, 21.898], [10.512, 4.011, 18.682], [1.043, 7.463, 22.266], [9.333, 7.425, 14.954], [6.6, 1.118, 9.479], [9.206, 7.544, 16.977], [2.72, 7.247, 14.998], [1.047, 2.085, 18.229], [1.087, 5.707, 20.309], [2.548, 9.351, 16.538], [2.337, 5.711, 21.897], [7.592, 5.713, 21.898], [7.71, 7.512, 18.469], [5.14, 0.54, 18.593], [10.676, 5.694, 16.758], [10.174, 0.464, 20.792], [3.808, 9.216, 20.512], [3.484, 0.464, 22.328], [3.809, 5.715, 20.511], [1.084, 2.211, 20.31], [8.74, 0.462, 22.32], [4.925, 0.464, 20.804], [7.676, 0.523, 18.48], [10.256, 3.912, 13.364], [1.35, 9.131, 18.216], [6.484, 9.199, 18.171], [4.925, 3.965, 20.801], [8.049, 5.83, 16.681], [6.516, 2.141, 18.078], [9.96, 2.29, 16.984], [1.086, 9.208, 20.31], [9.057, 2.212, 20.504], [2.338, 2.212, 21.897], [3.483, 7.463, 22.326], [1.503, 5.623, 18.215], [1.029, 8.563, 14.617], [7.263, 6.31, 14.527], [5.636, 6.289, 16.33], [5.182, 7.454, 18.651], [5.835, 8.005, 14.154], [2.056, 0.269, 14.15], [2.492, 7.396, 18.114], [7.49, 1.965, 13.974], [10.228, 5.685, 12.311], [3.161, 1.829, 12.69]]}, "notes_on_the_results": {"known_limit": "Where our DFT code holds a lanthanide's 4f shell in the core, it uses pslibrary's PAW files with an added f projector. That projector was set by agreement with VASP, so a repeat in VASP isn't wholly independent. "}, "run_times": ["melt and quench of 2 cells with the learned potential PET-MAD, 64 runs (154 atoms): 2,499 to 5,071 s each on 4 vCPUs (AMD EPYC, Intel Xeon).", "r²SCAN relaxation in our DFT code, 127 runs (154 atoms): 107 to 627 s each on 16 vCPUs (AMD EPYC, Intel Xeon).", "HSE06 single point in our DFT code, 4 runs (154 atoms): 523 to 857 s each on 16 vCPUs (AMD EPYC, Intel Xeon)."]}